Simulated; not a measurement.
{"formula": "C11H16N3O8P", "space_group": "P-1", "property": "refractive index and optical absorption", "method": {"name": "r²SCAN+rVV10 by independent particles, moved to HSE06's gap, without excitons, local fields, phonons or spin–orbit coupling", "program": "dft", "known_error": "In our tests on three crystals of molecules or rare-gas atoms the refractive index was 6 to 9% too high, partly because their relaxed cells are denser than the measured ones."}, "notes": ["Local fields, which are strong in a molecule or a molecular ion, would lower the index most along its bonds, and can halve the birefringence, though they hardly changed a carbonate's.", "The onsets rest on HSE06's gap, which is too narrow in such crystals, and leave out excitons, which lower a real edge and so take back much of that error, or reverse it. In our two tests, that gap lay 0.3 and 0.4 eV above the measured edge of absorption.", "Coordinates of k are in the reciprocal axes of the conventional cell.", "The remaining notes are on the crystal's structure and ground state.", "In a crystal of molecules, the gap in r²SCAN+rVV10 was typically 35 to 45% narrower than by G₀W₀ in our tests."], "structure": {"cell": {"a": 8.539, "b": 9.567, "c": 9.752, "alpha": 69.07, "beta": 82.94, "gamma": 78.69}, "sites": [["C", "2i", 0.0219, 0.3436, 0.3747], ["C", "2i", 0.0457, 0.5114, 0.7026], ["C", "2i", 0.0507, 0.7331, 0.4903], ["C", "2i", 0.1851, 0.4246, 0.6508], ["C", "2i", 0.1862, 0.6627, 0.4312], ["C", "2i", 0.2438, 0.9336, 0.9529], ["C", "2i", 0.247, 0.5137, 0.5061], ["C", "2i", 0.2721, 0.7204, 0.7974], ["C", "2i", 0.4044, 0.9662, 0.2892], ["C", "2i", 0.4658, 0.2943, 0.0295], ["C", "2i", 0.4676, 0.9535, 0.6906], ["H", "2i", 0.1289, 0.2881, 0.3314], ["H", "2i", 0.1524, 0.0088, 0.8797], ["H", "2i", 0.1795, 0.799, 0.7275], ["H", "2i", 0.1885, 0.8539, 0.0478], ["H", "2i", 0.2172, 0.6419, 0.8932], ["H", "2i", 0.2426, 0.7222, 0.3261], ["H", "2i", 0.303, 0.0475, 0.2342], ["H", "2i", 0.3093, 0.9987, 0.9902], ["H", "2i", 0.3538, 0.6585, 0.7354], ["H", "2i", 0.3584, 0.901, 0.3991], ["H", "2i", 0.3687, 0.0363, 0.6325], ["H", "2i", 0.3886, 0.3619, 0.0887], ["H", "2i", 0.3947, 0.2295, 0.997], ["H", "2i", 0.4434, 0.1971, 0.7517], ["H", "2i", 0.4796, 0.6314, 0.0701], ["H", "2i", 0.4829, 0.1178, 0.3757], ["P", "2i", 0.3797, 0.8297, 0.8556], ["O", "2i", 0.0387, 0.9478, 0.2859], ["O", "2i", 0.048, 0.359, 0.9458], ["O", "2i", 0.1358, 0.0538, 0.532], ["O", "2i", 0.1816, 0.543, 0.1514], ["O", "2i", 0.2394, 0.2916, 0.7218], ["O", "2i", 0.3967, 0.3057, 0.4617], ["O", "2i", 0.4616, 0.8725, 0.204], ["O", "2i", 0.4643, 0.5257, 0.3406], ["N", "2i", 0.0193, 0.1152, 0.5903], ["N", "2i", 0.0336, 0.5629, 0.1577], ["N", "2i", 0.3781, 0.4439, 0.4323]], "relaxed_in": "r²SCAN+rVV10", "starting_structure": "a measured one from the Crystallography Open Database"}, "values": {"refractive_index_at_long_wavelengths": 1.81, "electronic_permittivity": 3.28, "refractive_index_at_589_nm": 1.92, "refractive_index_at_589_nm_by_polarisation": {"at 43° from c": 1.59, "at 49° from a": 2.0, "at 42° from b": 2.15}, "birefringence_at_long_wavelengths": 0.414, "birefringence_at_589_nm": 0.559, "abbe_number": 6.6, "onset_of_direct_absorption_at_1_per_μm_eV": 2.97, "onset_above_band_gap_eV": 0.0, "onset_of_direct_absorption_at_10_per_μm_eV": 2.99, "direct_absorption_at_589_nm_per_μm": 0, "efficiency_of_an_ideal_solar_cell_0.5_μm_thick_by_direct_absorption_percent": 4.9}, "ground_state": {"method": "r²SCAN+rVV10", "program": "dft", "energy_above_hull_meV_per_atom": 517, "magnetic_order": "none"}, "notes_on_the_results": {"notes": ["Every transition is moved up by 0.76 eV, which makes the least direct gap 2.97 eV, as in HSE06. That is also its band gap.", "The transition across r²SCAN+rVV10's least direct gap, at the zone-boundary point k = (0.5, 0.5, 0), is weak: its Kane energy 2|p|²/m is 0.39 eV, as a mean over polarisations. The first transition at that point whose mean Kane energy is 1 eV or more lies 0.62 eV higher. But absorption is strong just above that gap, so the transition across the least direct gap doesn't describe the edge.", "Some polarisation reaches 1 per μm at 2.97 eV, and at 3.28 eV all of them do, a spread of 0.31 eV. The first polarisation lies at 43° from a and the last at 39° from b, 90° apart.", "Up to 10 eV, the mean ε₂, smoothed by 0.1 eV, has peaks of 5.0 at 3.4 eV, 3.0 at 5.4 eV and 0.97 at 7.6 eV.", "Sunlight (AM1.5G) offers 2.0 mA/cm² above the band gap of 2.97 eV, of which a film 500 nm thick on a mirror, with no reflection at its front, absorbs 2.0. With only the radiative loss of a perfect absorber with that gap, a film's efficiency would be 4.9%.", "The remaining notes are on the crystal's structure and ground state.", "Its volume ends 7% smaller than in the measured structure from which it began. The calculation leaves out thermal and zero-point expansion.", "The crystal's relaxation began in space group P1 with 78 atoms in the primitive cell, and ended within 0.03 Å of the higher symmetry of space group P-1."]}, "run_times": {"this_property": ["HSE06 single point with band energies (78 atoms, 12 k-points, bands at 6 k-points): 1.7 min on 32 vCPUs (Intel Xeon).", "r²SCAN+rVV10 single point with independent-particle optics (78 atoms, 36 k-points, 309 bands, k·p interpolation between the k-points): 2.7 min on 16 vCPUs (Intel Xeon).", "r²SCAN+rVV10 single point with independent-particle optics (78 atoms, 36 k-points, 1 k-point for the optics, 100 empty bands): 2.6 min on 16 vCPUs (Intel Xeon).", "Together these used 2.3 vCPU-hours."]}}